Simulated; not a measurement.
{"formula": "LaGeBO5", "space_group": "P3_1", "property": "elastic stiffness", "method": {"name": "r²SCAN, from the stresses under strains of about 1% with the atoms relaxed, at 0 K", "program": "dft", "known_error": "In our tests of r²SCAN on semiconductors and insulators without moments, the bulk modulus was typically 6% from the measured one (167 crystals), and the shear modulus 4%, mostly too high (57)."}, "notes": ["The constants are the independent ones, in Voigt's notation, with x along a and y in the plane of a and b.", "The first three moduli are a polycrystal's, as Hill's means of Reuss's and Voigt's bounds, and they give the sound speeds and the Debye temperature. The hydrostatic bulk modulus is a single crystal's, in the limit of zero pressure. The minimum conductivity is Cahill's estimate of what vibrations alone would carry in the same solid fully disordered, at high temperature, and isn't the crystal's.", "An elastically stable crystal can still have unstable vibrations.", "The remaining notes are on the crystal's structure and ground state.", "The gap in r²SCAN is typically 20 to 30% too narrow, by our tests."], "values": {"bulk_modulus_GPa": 143, "shear_modulus_GPa": 64.8, "young_modulus_GPa": 169, "poisson_ratio": 0.3, "elastically_stable": true, "elastic_constants_GPa": {"C11": 217, "C12": 90.9, "C13": 103, "C33": 268, "C44": 64.1, "C14": -5.7, "C15": -0.6}, "density_g_per_cm3": 5.15, "hydrostatic_bulk_modulus_GPa": 142, "bulk_modulus_bounds_GPa": [142, 144], "shear_modulus_bounds_GPa": [64.4, 65.2], "universal_anisotropy_index": 0.07, "bulk_over_shear_modulus": 2.2, "young_moduli_along_x_y_z_GPa": [161, 161, 199], "linear_compressibilities_along_x_y_z_per_TPa": [2.7, 2.7, 1.67], "longitudinal_sound_speed_km_per_s": 6.67, "transverse_sound_speed_km_per_s": 3.55, "mean_sound_speed_km_per_s": 3.97, "debye_temperature_K": 513, "minimum_lattice_thermal_conductivity_W_per_m_K": 1.4}, "structure": {"cell": {"a": 7.016, "c": 6.867}, "sites": [["La", "3a", 0.0017, 0.4119, 0], ["Ge", "3a", 0.4207, 0.0059, 0.167], ["B", "3a", 0.0143, 0.8991, 0.9736], ["O", "3a", 0.0137, 0.057, 0.1101], ["O", "3a", 0.1395, 0.6126, 0.6729], ["O", "3a", 0.1549, 0.3479, 0.3452], ["O", "3a", 0.3268, 0.142, 0.3256], ["O", "3a", 0.5478, 0.3897, 0.6564]], "relaxed_in": "r²SCAN", "starting_structure": "a measured one from the Crystallography Open Database"}, "ground_state": {"method": "r²SCAN", "program": "dft", "energy_above_hull_meV_per_atom": 0, "magnetic_order": "none"}, "run_times": {"this_property": ["r²SCAN relaxation in a fixed cell for the elastic constants, 5 runs (24 atoms, 80 k-points): from 28 s (4 steps) to 1.9 min (7 steps) on 16 vCPUs (AMD EPYC), summing to 6.7 min."]}}